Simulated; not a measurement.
{"formula": "Hf2WO4(PO4)2", "space_group": "Pbcn", "property": "spin–orbit splittings at the band edges", "method": {"name": "r²SCAN with spin–orbit coupling", "program": "dft", "known_error": "In our tests on 11 semiconductors with no atom heavier than tellurium, r²SCAN's split-off energies were typically 5% under the measured ones (in Carrier and Wei, arXiv:cond-mat/0403409), while its gaps are usually too narrow, and its spin splittings have had only one test against measurement (Sakano et al., arXiv:1205.3005)."}, "notes": ["The bands, and so the gap, were made self-consistent with spin–orbit coupling, with no atom moved.", "The crystal has an inversion, which with time reversal keeps every level twofold, so no band's spins are split.", "Coordinates of k are in the reciprocal axes of the conventional cell.", "The remaining notes are on the crystal's structure and ground state.", "In a wide-gap oxide of Ti, V, Nb, Ta, Mo or W, the gap in r²SCAN is typically 0 to 15% below the measured edge of absorption, by our tests."], "structure": {"cell": {"a": 12.321, "b": 9.174, "c": 9.354}, "sites": [["Hf", "8d", 0.1306, 0.226, 0.0484], ["W", "4c", 0, 0.5388, 0.25], ["P", "8d", 0.1436, 0.1169, 0.395], ["O", "8d", 0.0275, 0.17, 0.4165], ["O", "8d", 0.0706, 0.3492, 0.8732], ["O", "8d", 0.0943, 0.426, 0.1595], ["O", "8d", 0.152, 0.0458, 0.9291], ["O", "8d", 0.1772, 0.1414, 0.2387], ["O", "8d", 0.2192, 0.2012, 0.495]], "relaxed_in": "r²SCAN", "starting_structure": "a guess, made by putting other elements into another crystal's structure, and relaxing or resizing it with learned potentials"}, "values": {"r²SCAN_gap_without_the_coupling_eV": 4.33, "r²SCAN_gap_with_the_coupling_eV": 4.31, "valence_top_at": "Γ", "conduction_bottom_at": "near k = (0, 0.23, 0.02)", "valence_spin_splitting_meV": 0, "valence_spin_splitting_coefficient_α_eV_Å": 0, "conduction_spin_splitting_meV": 0, "conduction_spin_splitting_coefficient_α_eV_Å": 0}, "ground_state": {"method": "r²SCAN", "program": "dft", "energy_above_hull_meV_per_atom": 0, "magnetic_order": "none"}, "notes_on_the_results": {"notes": ["Without the coupling, neither edge is a threefold level that lies clear of the other bands, so no split-off energy is given."]}, "run_times": {"this_property": ["r²SCAN+SOC single point with band energies (68 atoms, 8 k-points, with a search for the band edges over many further k-points): 78 s on 16 vCPUs (AMD EPYC)."]}}